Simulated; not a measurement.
{"formula": "Na2RhF6", "space_group": "P4_2/mnm", "property": "electric field gradients and quadrupole couplings", "method": {"name": "r²SCAN", "program": "dft", "known_error": "In our tests on 74 crystals, none a known magnet or with a U, 83 quadrupole couplings lay typically 10% from the measured ones, but small ones can be far off, and in four salts with nearly degenerate d orbitals Fe's Mössbauer splittings were mostly 1.6 to 3 times too large."}, "notes": ["The gradients are for atoms at rest. Vzz is the tensor's principal value of largest size. A coupling is the size of eQVzz/h, for the isotope's tabulated quadrupole moment Q (Stone, IAEA, INDC(NDS)-0833, 2021). A site's number counts its element's sites in the structure's order.", "The gradients are those of the magnetic state, whose order, uneven filling of the orbitals or slight distortion can give a site a gradient or an asymmetry that the structure's symmetry forbids. Where it makes a site's atoms differ, the largest is given. An NQR line leaves out the hyperfine field of that order, which would split it.", "The remaining notes are on the crystal's structure and ground state.", "r²SCAN can choose the wrong magnetic order, or give one to a crystal that really has none."], "caution": "Some of these results are doubtful; see the notes after them.", "values": {"sites": {"Na": {"Vzz_1e21_V_per_m2": 0.49, "asymmetry": 0.94, "Vzz_axis": "at right angles to c", "isotope": "23Na", "quadrupole_coupling_size_MHz": 1.22, "highest_NQR_line_MHz": 0.696}, "Rh": {"Vzz_1e21_V_per_m2": -22.7, "asymmetry": 0.01}, "F1": {"Vzz_1e21_V_per_m2": 16.0, "asymmetry": 0.35}, "F2": {"Vzz_1e21_V_per_m2": 17.0, "asymmetry": 0.07}}}, "structure": {"cell": {"a": 4.981, "c": 9.961}, "sites": [["Na", "4e", 0, 0, 0.3338], ["Rh", "2a", 0, 0, 0], ["F", "4f", 0.27, 0.27, 0], ["F", "8j", 0.3152, 0.3152, 0.3571]], "relaxed_in": "r²SCAN", "starting_structure": "a calculated one from the Alexandria database"}, "ground_state": {"method": "r²SCAN", "program": "dft", "energy_above_hull_meV_per_atom": 0, "magnetic_order": "antiferromagnetic", "kind_of_order_is_decided_in_this_method": false}, "notes_on_the_results": {"notes": ["Where the asymmetry is near 1, Vzz's sign and axis say little.", "The remaining notes are on the crystal's structure and ground state.", "The magnetic order is undecided, since the lowest states are too close to rank with confidence.", "The gap depends on the order: in r²SCAN and on the same k-points, another state, with a net moment of 1.0 μB per formula unit, has a gap that is 0.15 eV narrower.", "Without a U, the gap in r²SCAN of a compound with moments on an open d shell can be several times too narrow.", "The ground state leaves out spin–orbit coupling, which is strong on Rh, and can change or remove the moments, and with them the order and any gap."]}, "run_times": {"this_property": ["r²SCAN single point with electric field gradients (36 atoms, 96 k-points, spin-polarised): 38 s on 16 vCPUs (Intel Xeon)."]}}